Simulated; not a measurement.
{"formula": "C30H32N6O2", "space_group": "P-1", "property": "electric field gradients and quadrupole couplings", "method": {"name": "r²SCAN+rVV10", "program": "dft", "known_error": "In our tests on 74 crystals, 83 quadrupole couplings of various elements lay typically 10% from the measured ones, and within 25% four times in five, though small ones can be far off."}, "notes": ["The gradients are for atoms at rest. Vzz is the tensor's principal value of largest size. A coupling is the size of eQVzz/h, for the isotope's tabulated quadrupole moment Q (Stone, IAEA, INDC(NDS)-0833, 2021). A site's number counts its element's sites in the structure's order.", "Our tests had no ²H, and no ¹⁴N in a molecule. Where water or a CH₃, NH₃ or NH₄ group turns, a measured coupling is an average, and can be far smaller.", "The remaining notes are on the crystal's structure and ground state.", "In a crystal of molecules, the gap in r²SCAN+rVV10 was typically 35 to 45% narrower than by G₀W₀ in our tests."], "caution": "Some of these results are doubtful; see the notes after them.", "structure": {"cell": {"a": 5.918, "b": 7.623, "c": 14.193, "alpha": 101.85, "beta": 94.11, "gamma": 97.67}, "sites": [["C", "2i", 0.0235, 0.2005, 0.4471], ["C", "2i", 0.0677, 0.2505, 0.8088], ["C", "2i", 0.0814, 0.4023, 0.7683], ["C", "2i", 0.1078, 0.5698, 0.2876], ["C", "2i", 0.1329, 0.8752, 0.2057], ["C", "2i", 0.152, 0.0262, 0.1567], ["C", "2i", 0.186, 0.8194, 0.6254], ["C", "2i", 0.2969, 0.533, 0.0397], ["C", "2i", 0.3071, 0.696, 0.3063], ["C", "2i", 0.3193, 0.8488, 0.2662], ["C", "2i", 0.3305, 1.004, 0.6372], ["C", "2i", 0.33, 0.6686, 0.5966], ["C", "2i", 0.3442, 0.1248, 0.1324], ["C", "2i", 0.3824, 0.3724, 0.0414], ["C", "2i", 0.4157, 0.6618, 0.9982], ["H", "2i", 0.027, 0.8048, 0.4807], ["H", "2i", 0.1273, 0.0935, 0.4252], ["H", "2i", 0.1316, 0.3307, 0.4529], ["H", "2i", 0.1022, 0.4487, 0.3167], ["H", "2i", 0.1288, 0.8146, 0.6968], ["H", "2i", 0.1403, 0.5572, 0.0714], ["H", "2i", 0.2126, 0.2284, 0.8537], ["H", "2i", 0.2369, 0.5005, 0.7824], ["H", "2i", 0.2255, 0.1127, 0.65], ["H", "2i", 0.2319, 0.536, 0.5949], ["H", "2i", 0.3508, 0.7875, 0.9974], ["H", "2i", 0.3847, 0.6677, 0.5244], ["H", "2i", 0.4208, 0.0131, 0.573], ["H", "2i", 0.454, 0.674, 0.35], ["H", "2i", 0.483, 0.6875, 0.6477], ["H", "2i", 0.5251, 0.1204, 0.1448], ["O", "2i", 0.4942, 0.022, 0.719], ["N", "2i", 0.0363, 0.912, 0.8789], ["N", "2i", 0.0294, 0.2173, 0.0774], ["N", "2i", 0.2603, 0.2405, 0.0834]], "relaxed_in": "r²SCAN+rVV10", "starting_structure": "a measured one from the Crystallography Open Database"}, "values": {"sites": {"C1": {"Vzz_1e21_V_per_m2": 0.45, "asymmetry": 0.04}, "C2": {"Vzz_1e21_V_per_m2": 2.97, "asymmetry": 0.17}, "C3": {"Vzz_1e21_V_per_m2": 2.42, "asymmetry": 0.14}, "C4": {"Vzz_1e21_V_per_m2": 2.94, "asymmetry": 0.17}, "C5": {"Vzz_1e21_V_per_m2": 1.62, "asymmetry": 0.8}, "C6": {"Vzz_1e21_V_per_m2": -1.43, "asymmetry": 0.47}, "C7": {"Vzz_1e21_V_per_m2": -0.64, "asymmetry": 0.34}, "C8": {"Vzz_1e21_V_per_m2": 2.91, "asymmetry": 0.26}, "C9": {"Vzz_1e21_V_per_m2": 1.94, "asymmetry": 0.3}, "C10": {"Vzz_1e21_V_per_m2": -3.33, "asymmetry": 0.2}, "C11": {"Vzz_1e21_V_per_m2": 4.44, "asymmetry": 0.1}, "C12": {"Vzz_1e21_V_per_m2": 0.53, "asymmetry": 0.52}, "C13": {"Vzz_1e21_V_per_m2": -2.49, "asymmetry": 0.15}, "C14": {"Vzz_1e21_V_per_m2": -3.04, "asymmetry": 0.41}, "C15": {"Vzz_1e21_V_per_m2": 2.81, "asymmetry": 0.21}, "H1": {"Vzz_1e21_V_per_m2": 2.76, "asymmetry": 0.03, "isotope": "2H", "quadrupole_coupling_size_MHz": 0.19, "highest_NQR_line_MHz": 0.144}, "H2": {"Vzz_1e21_V_per_m2": 2.79, "asymmetry": 0.02, "isotope": "2H", "quadrupole_coupling_size_MHz": 0.193, "highest_NQR_line_MHz": 0.146}, "H3": {"Vzz_1e21_V_per_m2": 2.82, "asymmetry": 0.03, "isotope": "2H", "quadrupole_coupling_size_MHz": 0.195, "highest_NQR_line_MHz": 0.147}, "H4": {"Vzz_1e21_V_per_m2": 2.91, "asymmetry": 0.06, "isotope": "2H", "quadrupole_coupling_size_MHz": 0.201, "highest_NQR_line_MHz": 0.154}, "H5": {"Vzz_1e21_V_per_m2": 2.62, "asymmetry": 0.01, "isotope": "2H", "quadrupole_coupling_size_MHz": 0.181, "highest_NQR_line_MHz": 0.136}, "H6": {"Vzz_1e21_V_per_m2": 2.85, "asymmetry": 0.05, "isotope": "2H", "quadrupole_coupling_size_MHz": 0.197, "highest_NQR_line_MHz": 0.15}, "H7": {"Vzz_1e21_V_per_m2": 2.86, "asymmetry": 0.05, "isotope": "2H", "quadrupole_coupling_size_MHz": 0.197, "highest_NQR_line_MHz": 0.151}, "H8": {"Vzz_1e21_V_per_m2": 2.92, "asymmetry": 0.07, "isotope": "2H", "quadrupole_coupling_size_MHz": 0.202, "highest_NQR_line_MHz": 0.155}, "H9": {"Vzz_1e21_V_per_m2": 2.62, "asymmetry": 0.07, "isotope": "2H", "quadrupole_coupling_size_MHz": 0.181, "highest_NQR_line_MHz": 0.139}, "H10": {"Vzz_1e21_V_per_m2": 2.8, "asymmetry": 0.03, "isotope": "2H", "quadrupole_coupling_size_MHz": 0.194, "highest_NQR_line_MHz": 0.147}, "H11": {"Vzz_1e21_V_per_m2": 2.86, "asymmetry": 0.07, "isotope": "2H", "quadrupole_coupling_size_MHz": 0.198, "highest_NQR_line_MHz": 0.152}, "H12": {"Vzz_1e21_V_per_m2": 2.78, "asymmetry": 0.03, "isotope": "2H", "quadrupole_coupling_size_MHz": 0.192, "highest_NQR_line_MHz": 0.145}, "H13": {"Vzz_1e21_V_per_m2": 2.62, "asymmetry": 0.07, "isotope": "2H", "quadrupole_coupling_size_MHz": 0.181, "highest_NQR_line_MHz": 0.139}, "H14": {"Vzz_1e21_V_per_m2": 2.92, "asymmetry": 0.09, "isotope": "2H", "quadrupole_coupling_size_MHz": 0.201, "highest_NQR_line_MHz": 0.155}, "H15": {"Vzz_1e21_V_per_m2": 2.79, "asymmetry": 0.02, "isotope": "2H", "quadrupole_coupling_size_MHz": 0.193, "highest_NQR_line_MHz": 0.145}, "H16": {"Vzz_1e21_V_per_m2": 2.83, "asymmetry": 0.08, "isotope": "2H", "quadrupole_coupling_size_MHz": 0.195, "highest_NQR_line_MHz": 0.15}, "O": {"Vzz_1e21_V_per_m2": 17.5, "asymmetry": 0.66, "isotope": "17O", "quadrupole_coupling_size_MHz": 10.8, "highest_NQR_line_MHz": 3.03}, "N1": {"Vzz_1e21_V_per_m2": -9.13, "asymmetry": 0.23, "Vzz_axis": "at 64° to its shortest bond (to N)", "isotope": "14N", "quadrupole_coupling_size_MHz": 4.51, "highest_NQR_line_MHz": 3.64}, "N2": {"Vzz_1e21_V_per_m2": -8.56, "asymmetry": 0.89, "Vzz_axis": "at 45° to its shortest bond (to N)", "isotope": "14N", "quadrupole_coupling_size_MHz": 4.23, "highest_NQR_line_MHz": 4.12}, "N3": {"Vzz_1e21_V_per_m2": -5.06, "asymmetry": 0.52, "Vzz_axis": "at 88° to its shortest bond (to C)", "isotope": "14N", "quadrupole_coupling_size_MHz": 2.5, "highest_NQR_line_MHz": 2.2}}}, "ground_state": {"method": "r²SCAN+rVV10", "program": "dft", "energy_above_hull_meV_per_atom": 207, "magnetic_order": "none"}, "notes_on_the_results": {"notes": ["By Löwdin's projections, N1's p orbital along the axis of Vzz holds 1.55 electrons, and the two across it 1.10 each on average; N2's p orbital along the axis of Vzz holds 1.46 electrons, and the two across it 1.07 each on average; N3's p orbital along the axis of Vzz holds 1.43 electrons, and the two across it 1.15 each on average. These counts move charge from anions to cations, so they compare only between sites with like neighbours, and to about 0.03 electron. In our tests such counts followed large changes of a gradient, but not always those of about 10%.", "Where the asymmetry is near 1, Vzz's sign and axis say little.", "The remaining notes are on the crystal's structure and ground state.", "Its volume ends 7% smaller than in the measured structure from which it began. The calculation leaves out thermal and zero-point expansion."]}, "run_times": {"this_property": ["r²SCAN+rVV10 single point with electric field gradients (70 atoms, 80 k-points): 29 s on 16 vCPUs (AMD EPYC).", "r²SCAN+rVV10 single point (70 atoms, 80 k-points): 50 s on 16 vCPUs (AMD EPYC).", "Together these used 21 vCPU-minutes."]}}